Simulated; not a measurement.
{"material": "Au(001) on Sr-ended SrMoO₃(001) (cubic perovskite structure)", "family": "metal films on metallic oxides", "design": {"metal": "Au(001)", "substrate": "SrMoO3(001):Sr"}, "interface": "Au(001) on Sr-ended SrMoO₃(001) (cubic perovskite structure)", "metal_structure": "fcc", "model": "A clean film on a clean face, at 0 K. It is strained to a common cell with at least six of its atoms to a layer, and never to a smaller one or a multiple of that, even where the two lattices match, so it usually meets the face at many different sites. The work of adhesion is the work to part them, or twice the metal's surface energy if that is less. The contact angle follows from it by the Young–Dupré equation.", "method": "r²SCAN+rVV10 with PAW at 450 eV, in the DFT code. The learned potential PET-MAD searched for the face's reconstruction and the film's placing, and DFT relaxed the lowest that it found, with the ceramic's lower half held and the film's outer layers rigid. There is no dipole correction. Each material's crystal and surface energy, and an insulator's band edges, were calculated once beforehand, and aren't among this design's timed runs.", "check_against_measurements": {"summary": "No measurement of wetting was found for these crystals, so the values are unchecked. On insulating oxides and halides, the same method's changes were 0.73 J/m² off, against 0.84 for predicting none.", "properties": {}}, "warnings": ["This face's ending names its highest atoms, or an ionic crystal's highest cation, which needn't make up its whole outer plane."], "caution": "Some of these results are doubtful; see the notes after them.", "work_of_adhesion_J_per_m2": 1.46, "work_to_part_J_per_m2": 1.46, "work_to_part_before_sides_relax_J_per_m2": 1.93, "work_to_part_by_PET_MAD_J_per_m2": 1.1, "given_back_as_sides_relax_J_per_m2": {"film": 0.01, "ceramic": 0.45}, "contact_angle_degrees": 87, "metal_surface_energy_J_per_m2": 1.39, "ceramic_surface_energy_mean_of_both_faces_J_per_m2": 1.56, "first_layer_above_highest_ceramic_atom_angstrom": 2.74, "first_layer_to_nearest_ceramic_atom": {"Au–Sr": {"least_angstrom": 3.05, "mean_angstrom": 3.27, "film_atoms": 9, "film_atoms_near_the_least": 7, "near_means_within_angstrom": 0.35}, "Au–O": {"least_angstrom": 3.05, "mean_angstrom": 3.48, "film_atoms": 9, "film_atoms_near_the_least": 3, "near_means_within_angstrom": 0.35}, "Au–Mo": {"least_angstrom": 4.92, "mean_angstrom": 5.22, "film_atoms": 9, "film_atoms_near_the_least": 6, "near_means_within_angstrom": 0.35}}, "in_the_top_angstrom_of_a_cell_of_the_bare_face": "1 O and 1 Sr", "area_angstrom2": 78.4, "film_principal_strains": [0.0183, 0.0183], "angle_as_laid_between_film_shortest_in_plane_bond_and_face_shortest_repeat_degrees": 26.6, "k_mesh": [3, 3, 1], "crystals": ["SrMoO₃ is indexed in Pm-3m, with a = 3.961 Å, as DFT relaxed it. It started from the Materials Project's entry mp-18747, which PET-MAD relaxed first."], "structure_relaxed_by_PET_MAD": {"cell_angstrom": [[3.961, 7.922, 0.0], [-7.922, 3.961, 0.0], [0.0, 0.0, 30.033]], "elements": ["Sr", "Sr", "Sr", "Sr", "Sr", "O", "O", "O", "O", "O", "Mo", "Mo", "Mo", "Mo", "Mo", "O", "O", "O", "O", "O", "O", "O", "O", "O", "O", "Sr", "Sr", "Sr", "Sr", "Sr", "O", "O", "O", "O", "O", "Mo", "Mo", "Mo", "Mo", "Mo", "O", "O", "O", "O", "O", "O", "O", "O", "O", "O", "Sr", "Sr", "Sr", "Sr", "Sr", "O", "O", "O", "O", "O", "Mo", "Mo", "Mo", "Mo", "Mo", "O", "O", "O", "O", "O", "O", "O", "O", "O", "O", "Au", "Au", "Au", "Au", "Au", "Au", "Au", "Au", "Au", "Au", "Au", "Au", "Au", "Au", "Au", "Au", "Au", "Au", "Au", "Au", "Au", "Au", "Au", "Au", "Au", "Au", "Au", "Au", "Au", "Au", "Au", "Au", "Au", "Au", "Au", "Au"], "positions_angstrom": [[-2.186, 1.837, 15.544], [-1.815, 5.914, 15.411], [-2.085, 10.014, 15.525], [-6.017, 6.074, 15.438], [2.028, 5.95, 15.65], [-4.023, 3.789, 15.328], [-4.077, 8.09, 15.287], [3.91, 7.831, 15.283], [0.159, 4.104, 15.279], [0.081, 7.813, 15.278], [-3.964, 3.957, 13.461], [-3.96, 7.932, 13.422], [3.948, 7.93, 13.402], [0.004, 3.966, 13.4], [-0.001, 7.914, 13.385], [-1.978, 3.971, 13.454], [-1.983, 7.919, 13.435], [-5.948, 3.975, 13.383], [1.987, 3.941, 13.262], [1.978, 7.934, 13.304], [0.006, 9.889, 13.348], [-3.956, 5.941, 13.5], [-3.947, 9.911, 13.26], [0.004, 1.988, 13.443], [-0.019, 5.939, 13.268], [-1.994, 1.985, 11.406], [-1.99, 5.934, 11.39], [-1.984, 9.909, 11.413], [-5.94, 5.936, 11.401], [1.982, 5.934, 11.418], [-3.947, 3.994, 11.435], [-3.918, 7.872, 11.415], [0.014, 0.049, 11.404], [-0.043, 3.921, 11.405], [-0.031, 7.94, 11.396], [-3.961, 3.961, 9.437], [-3.961, 7.922, 9.437], [0.0, 0.0, 9.437], [-0.0, 3.961, 9.437], [-0.0, 7.922, 9.437], [-1.98, 3.961, 9.437], [-1.98, 7.922, 9.437], [-5.941, 3.961, 9.437], [1.98, 3.961, 9.437], [1.98, 7.922, 9.437], [-3.961, 1.98, 9.437], [-3.961, 5.941, 9.437], [-3.961, 9.902, 9.437], [-0.0, 1.98, 9.437], [0.0, 5.941, 9.437], [-1.98, 1.98, 7.331], [-1.98, 5.941, 7.331], [-1.98, 9.902, 7.331], [-5.941, 5.941, 7.331], [1.981, 5.941, 7.331], [-3.96, 3.96, 7.475], [-3.96, 7.921, 7.475], [-3.96, 11.882, 7.475], [0.001, 3.96, 7.475], [0.001, 7.921, 7.475], [-3.96, 3.961, 5.55], [-3.96, 7.922, 5.55], [-7.921, 3.961, 5.55], [0.0, 3.961, 5.55], [0.0, 7.922, 5.55], [-1.98, 3.96, 5.5], [-1.98, 7.921, 5.5], [-5.941, 3.96, 5.5], [-5.941, 7.921, 5.5], [1.981, 7.921, 5.5], [0.0, 9.902, 5.501], [-3.961, 5.941, 5.501], [-3.961, 9.902, 5.501], [0.0, 1.98, 5.501], [0.0, 5.941, 5.501], [-2.17, 12.921, 18.402], [0.505, 11.648, 18.36], [-4.77, 14.292, 18.376], [-3.518, 10.3, 18.418], [-0.851, 9.014, 18.374], [-6.119, 11.69, 18.408], [-0.885, 15.575, 18.375], [1.776, 14.322, 18.443], [-3.513, 16.963, 18.413], [-2.833, 14.949, 20.436], [-0.202, 13.615, 20.438], [2.444, 12.302, 20.438], [-4.151, 12.309, 20.453], [-1.501, 10.978, 20.432], [1.126, 9.686, 20.434], [-5.485, 9.66, 20.439], [-2.849, 8.35, 20.449], [-0.19, 7.045, 20.45], [-2.176, 12.97, 22.482], [0.464, 11.649, 22.482], [-4.817, 14.29, 22.482], [-3.497, 10.329, 22.482], [-0.856, 9.009, 22.482], [-6.137, 11.649, 22.482], [-0.856, 15.61, 22.482], [1.784, 14.29, 22.482], [-3.497, 16.931, 22.482], [-2.837, 14.95, 24.532], [-0.196, 13.63, 24.532], [2.445, 12.31, 24.532], [-4.157, 12.31, 24.532], [-1.516, 10.989, 24.532], [1.124, 9.669, 24.532], [-5.477, 9.669, 24.532], [-2.837, 8.349, 24.532], [-0.196, 7.028, 24.532]]}, "structure_relaxed_by_DFT": {"cell_angstrom": [[3.961, 7.922, 0.0], [-7.922, 3.961, 0.0], [0.0, 0.0, 30.033]], "elements": ["Sr", "Sr", "Sr", "Sr", "Sr", "O", "O", "O", "O", "O", "Mo", "Mo", "Mo", "Mo", "Mo", "O", "O", "O", "O", "O", "O", "O", "O", "O", "O", "Sr", "Sr", "Sr", "Sr", "Sr", "O", "O", "O", "O", "O", "Mo", "Mo", "Mo", "Mo", "Mo", "O", "O", "O", "O", "O", "O", "O", "O", "O", "O", "Sr", "Sr", "Sr", "Sr", "Sr", "O", "O", "O", "O", "O", "Mo", "Mo", "Mo", "Mo", "Mo", "O", "O", "O", "O", "O", "O", "O", "O", "O", "O", "Au", "Au", "Au", "Au", "Au", "Au", "Au", "Au", "Au", "Au", "Au", "Au", "Au", "Au", "Au", "Au", "Au", "Au", "Au", "Au", "Au", "Au", "Au", "Au", "Au", "Au", "Au", "Au", "Au", "Au", "Au", "Au", "Au", "Au", "Au", "Au"], "positions_angstrom": [[-2.162, 1.854, 15.546], [-1.816, 5.897, 15.441], [-2.054, 10.008, 15.491], [-5.96, 6.083, 15.481], [2.045, 5.949, 15.63], [-4.019, 3.848, 15.328], [-4.097, 8.035, 15.288], [3.917, 7.832, 15.286], [0.166, 4.109, 15.279], [0.083, 7.819, 15.284], [-3.959, 3.96, 13.435], [-3.959, 7.923, 13.405], [3.953, 7.932, 13.402], [0.005, 3.96, 13.392], [-0.004, 7.915, 13.385], [-1.975, 3.961, 13.429], [-1.986, 7.923, 13.422], [-5.947, 3.965, 13.355], [1.985, 3.941, 13.239], [1.981, 7.932, 13.3], [0.001, 9.892, 13.357], [-3.953, 5.94, 13.43], [-3.954, 9.907, 13.277], [0.002, 1.986, 13.426], [-0.021, 5.942, 13.256], [-1.987, 1.983, 11.42], [-1.986, 5.936, 11.407], [-1.982, 9.911, 11.425], [-5.934, 5.936, 11.417], [1.986, 5.94, 11.434], [-3.945, 3.978, 11.399], [-3.917, 7.888, 11.388], [0.01, 0.038, 11.387], [-0.041, 3.922, 11.386], [-0.03, 7.942, 11.382], [-3.961, 3.961, 9.437], [-3.961, 7.922, 9.437], [0.0, 0.0, 9.437], [0.0, 3.961, 9.437], [0.0, 7.922, 9.437], [-1.98, 3.961, 9.437], [-1.98, 7.922, 9.437], [-5.941, 3.961, 9.437], [1.98, 3.961, 9.437], [1.98, 7.922, 9.437], [-3.961, 1.98, 9.437], [-3.961, 5.941, 9.437], [-3.961, 9.902, 9.437], [0.0, 1.98, 9.437], [0.0, 5.941, 9.437], [-1.98, 1.98, 7.331], [-1.98, 5.941, 7.331], [-1.98, 9.902, 7.331], [-5.941, 5.941, 7.331], [1.981, 5.941, 7.331], [-3.96, 3.96, 7.475], [-3.96, 7.921, 7.475], [-3.96, 11.882, 7.475], [0.001, 3.96, 7.475], [0.001, 7.921, 7.475], [-3.96, 3.961, 5.55], [-3.96, 7.922, 5.55], [-7.921, 3.961, 5.55], [0.0, 3.961, 5.55], [0.0, 7.922, 5.55], [-1.98, 3.96, 5.5], [-1.98, 7.921, 5.5], [-5.941, 3.96, 5.5], [-5.941, 7.921, 5.5], [1.981, 7.921, 5.5], [0.0, 9.902, 5.501], [-3.961, 5.941, 5.501], [-3.961, 9.902, 5.501], [0.0, 1.98, 5.501], [0.0, 5.941, 5.501], [-2.184, 12.931, 18.394], [0.499, 11.639, 18.326], [-4.779, 14.285, 18.355], [-3.514, 10.313, 18.372], [-0.854, 9.013, 18.342], [-6.128, 11.677, 18.368], [-0.896, 15.594, 18.352], [1.768, 14.309, 18.429], [-3.522, 16.958, 18.376], [-2.841, 14.954, 20.373], [-0.206, 13.615, 20.367], [2.439, 12.298, 20.37], [-4.16, 12.302, 20.388], [-1.503, 10.978, 20.36], [1.122, 9.679, 20.361], [-5.488, 9.664, 20.361], [-2.853, 8.355, 20.375], [-0.194, 7.045, 20.379], [-2.179, 12.969, 22.345], [0.462, 11.649, 22.345], [-4.82, 14.289, 22.345], [-3.5, 10.328, 22.345], [-0.859, 9.008, 22.345], [-6.14, 11.649, 22.345], [-0.859, 15.61, 22.345], [1.782, 14.289, 22.345], [-3.5, 16.93, 22.345], [-2.839, 14.95, 24.395], [-0.199, 13.629, 24.395], [2.442, 12.309, 24.395], [-4.16, 12.309, 24.395], [-1.519, 10.988, 24.395], [1.122, 9.668, 24.395], [-5.48, 9.668, 24.395], [-2.839, 8.348, 24.395], [-0.199, 7.028, 24.395]]}, "notes_on_the_results": {"known_limit": "There is no Hubbard U, and no spin unless the metal is a magnet, so the oxide's metal ions at the cut face may be poorly described. ", "warnings": ["The ceramic's top, from which the height is taken, is at its highest Sr, and 0.23 Å above the bare face's. Of the atoms in its outer 1 Å, 5 of 5 Sr have risen by 0.28 to 0.48 Å and 4 of 5 O have sunk by 0.11 Å. The rest have kept their heights within 0.1 Å."]}, "run_times": ["search of a film's placings with PET-MAD (111 atoms): 94 s on 16 vCPUs (AMD EPYC).", "r²SCAN+rVV10 relaxation of a slab, 5 runs (36 to 111 atoms): 39 to 847 s each on 16 vCPUs (AMD EPYC, Intel Xeon)."]}